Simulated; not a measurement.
{"formula": "Ba2NdCu2NbO8", "space_group": "P4/mmm", "property": "altermagnetism and spin splitting", "method": {"name": "r²SCAN+U (U = 3 eV on Cu)", "program": "our DFT code", "known_error": "Its classing of a given order agreed with a second analysis for all 137 antiferromagnets in our tests, so it is as sure as the calculated order and structure."}, "notes": ["The class leaves out the moments of the 4f electrons that are held in the core, and so holds only while those have no order of their own.", "The remaining notes are on the crystal's structure and ground state.", "Nd is calculated as trivalent, with its 4f electrons held in the core, so their moment and levels are left out. Its PAW file is pslibrary's, regenerated with an added f projector that was set by agreement with VASP.", "In our tests on ten oxides and oxychlorides of divalent Cu, the gap in r²SCAN with a U missed measured ones by 0.4 eV on average, and was from 1.0 too narrow to 0.4 too wide.", "r²SCAN+U can choose the wrong magnetic order, or give one to a crystal that really has none."], "structure": {"cell": {"a": 3.968, "c": 11.973}, "sites": [["Ba", "2g", 0, 0, 0.3047], ["Nd", "1a", 0, 0, 0], ["Cu", "2h", 0.5, 0.5, 0.1426], ["Nb", "1d", 0.5, 0.5, 0.5], ["O", "2e", 0, 0.5, 0.5], ["O", "2h", 0.5, 0.5, 0.3363], ["O", "4i", 0, 0.5, 0.1265]], "relaxed_in": "r²SCAN+U (U = 3 eV on Cu)", "starting_structure": "a calculated one from the Materials Project"}, "values": {"is_altermagnet_without_4f_moments": false, "largest_spin_moment_within_a_sphere_without_4f_moments_μB": 0.6}, "ground_state": {"method": "r²SCAN+U", "program": "our DFT code", "energy_above_hull_meV_per_atom": 0, "magnetic_order_without_4f_moments": "antiferromagnetic"}, "notes_on_the_results": {"notes": ["In the calculated order, spins are opposed in all of the Cu–Cu pairs at 3.42 Å and in all at 3.97 Å. The real crystal's pattern can be another.", "It isn't an altermagnet, since a translation takes one spin's atoms to the other's, which makes the two spins' bands the same at every k-point. None of the orders that were searched is one."]}}